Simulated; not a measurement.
{"material": "amorphous Ta₀.₉B₀.₁O₂.₄ on Si", "family": "amorphous insulators on silicon, germanium and other cubic channels", "design": {"channel": "Si", "host": "Ta", "guest": "B", "share": 0.1, "nitrogen": 0}, "what": "one periodic stack of amorphous Ta₀.₉B₀.₁O₂.₄ and Si(001), with two interfaces", "formula": "Ta29B3O93Si88", "method": "A stack is periodic, with two abrupt interfaces on Si(001), and has no native oxide, interlayer, hydrogen or fixed charge. The insulator has just enough extra anions to take the electrons of the faces' cut bonds. The insulator was melted and quenched between the faces by the learned potential PET-MAD, with every mass set to 25 u, under restraints that keep the channel whole, its back bonds free of anions, the anions apart and the film unpolarised. Then r²SCAN relaxed it for up to about eight steps at one k-point, with the channel's inner planes held, and lined up the two sides by the potentials at their atoms. The insulator's edges are medians over 6 cells of the glass alone, which PET-MAD quenched and r²SCAN relaxed. They are from PBE0 with 1/ε∞ of exact exchange, in one snapshot of PET-MAD's zero-point and 300 K vibrations. The channel's edges are HSE06's at r²SCAN's lattice, with the valence edge raised as spin–orbit coupling raises r²SCAN's. The code is our DFT code, but for the channel's lattice and spin–orbit shift and the glass's ε∞, which are VASP's.", "check_against_measurements": {"summary": "This method failed its check, against internal photoemission from one group on 12 channels and photoemission from seven groups on silicon. Between channels, a change in the insulator's conduction edge over the channel's valence edge was 0.68 eV off (root mean square), where 0.5 was allowed and predicting no change gives 0.70. A change of insulator was 0.69 eV off for electrons, against 0.64, and 0.87 for holes, against 0.92. Without silica, both were about twice as far off as predicting no change. Against internal photoemission, the conduction edges of insulators other than silica lay 0.5 eV too low on silicon, on average, and 0.5 eV too high on germanium. Barriers for holes were 0.7 eV too high on average, and Al₂O₃'s and HfO₂'s on silicon 0.9 to 2.3 eV too high. Nine of the alloy channels weren't compared, SiGe among them. The channel's gap, which the barrier for electrons subtracts, is unchecked, as are the density, the permittivity and the bonds.", "properties": {}}, "caveats": ["The potential feels no long-range field, and it sets where the ions near the interface end up, and so the interface's dipole. Melting eight pairs again in r²SCAN moved their mean barriers by up to 0.7 eV, and the standard errors leave that out.", "A stack has a gap if r²SCAN gives it over 0.3 eV at its one k-point. The others are averaged in, and the mean is unsound if they are the majority.", "By our own rule, a cell is partly crystallised if its cations' strongest Bragg peak is over half a perfect crystal's. Glassy ones have 0.15 to 0.4 of it, and some lie between.", "The hybrid's gaps of these glasses can miss those of real films by about 2 eV either way. Silica's is 9.9 eV against a measured 8.9 (Afanas'ev and Stesmans, 2000)."], "against_photoemission": "This very pair wasn't compared. In the check's Ta₂O₅ on Si, the barrier for holes is 0.53 eV above one group's measured value. This design may miss by another amount.", "this_stack": {"electron_barrier_ev": 0.429, "hole_barrier_ev": 4.043, "r2scan_gap_at_one_k_point_ev": 0.582}, "mean_of_all_stacks": {"electron_barrier_ev": 0.536, "hole_barrier_ev": 3.937, "percent_with_a_gap": 80.0}, "partly_crystallised": false, "strongest_bragg_peak_of_the_cations": 0.258, "mean_atom_of_the_channel_faces": {"bonds_to_insulator_anions": 2.062, "bonds_to_insulator_cations": 0.0, "bonds_along_the_face": 0.0, "share_with_under_four_bonds": 0.0}, "largest_force_left_ev_angstrom": 0.384, "quench_ps": 14.1, "structure_from_learned_potential": {"lattice_angstrom": [[10.88, 0.0, 0.0], [0.0, 10.88, 0.0], [0.0, 0.0, 32.095]], "sites_fractional": [["Si", 0.9914, 0.9969, 0.4393], ["Si", 0.2642, 0.267, 0.4225], ["Si", 0.0285, 0.4901, 0.4265], ["Si", 0.2131, 0.7143, 0.4256], ["Si", 0.5144, 0.0113, 0.4208], ["Si", 0.706, 0.2277, 0.4281], ["Si", 0.4717, 0.4729, 0.4211], ["Si", 0.7904, 0.7811, 0.4302], ["Si", 0.1286, 0.3696, 0.3777], ["Si", 0.3709, 0.1201, 0.3807], ["Si", 0.1103, 0.8699, 0.3839], ["Si", 0.37, 0.6261, 0.383], ["Si", 0.6181, 0.3697, 0.3803], ["Si", 0.8749, 0.1243, 0.3886], ["Si", 0.6377, 0.8724, 0.384], ["Si", 0.8803, 0.6186, 0.388], ["Si", 0.9939, 0.2451, 0.3404], ["Si", 0.2427, 0.992, 0.3407], ["Si", 0.9956, 0.7436, 0.3401], ["Si", 0.252, 0.5013, 0.338], ["Si", 0.495, 0.2459, 0.3379], ["Si", 0.7545, 0.0032, 0.3408], ["Si", 0.5026, 0.7505, 0.3415], ["Si", 0.7507, 0.5007, 0.3419], ["Si", 0.125, 0.125, 0.2966], ["Si", 0.375, 0.375, 0.2966], ["Si", 0.125, 0.625, 0.2966], ["Si", 0.375, 0.875, 0.2966], ["Si", 0.625, 0.125, 0.2966], ["Si", 0.875, 0.375, 0.2966], ["Si", 0.625, 0.625, 0.2966], ["Si", 0.875, 0.875, 0.2966], ["Si", 0.0, 0.0, 0.2542], ["Si", 0.25, 0.25, 0.2542], ["Si", 0.0, 0.5, 0.2542], ["Si", 0.25, 0.75, 0.2542], ["Si", 0.5, 0.0, 0.2542], ["Si", 0.75, 0.25, 0.2542], ["Si", 0.5, 0.5, 0.2542], ["Si", 0.75, 0.75, 0.2542], ["Si", 0.125, 0.375, 0.2119], ["Si", 0.375, 0.125, 0.2119], ["Si", 0.125, 0.875, 0.2119], ["Si", 0.375, 0.625, 0.2119], ["Si", 0.625, 0.375, 0.2119], ["Si", 0.875, 0.125, 0.2119], ["Si", 0.625, 0.875, 0.2119], ["Si", 0.875, 0.625, 0.2119], ["Si", 0.0, 0.25, 0.1695], ["Si", 0.25, 0.0, 0.1695], ["Si", 0.0, 0.75, 0.1695], ["Si", 0.25, 0.5, 0.1695], ["Si", 0.5, 0.25, 0.1695], ["Si", 0.75, 0.0, 0.1695], ["Si", 0.5, 0.75, 0.1695], ["Si", 0.75, 0.5, 0.1695], ["Si", 0.125, 0.125, 0.1271], ["Si", 0.375, 0.375, 0.1271], ["Si", 0.125, 0.625, 0.1271], ["Si", 0.375, 0.875, 0.1271], ["Si", 0.625, 0.125, 0.1271], ["Si", 0.875, 0.375, 0.1271], ["Si", 0.625, 0.625, 0.1271], ["Si", 0.875, 0.875, 0.1271], ["Si", 0.994, 0.0028, 0.0854], ["Si", 0.2521, 0.2525, 0.0851], ["Si", 0.9897, 0.5074, 0.0847], ["Si", 0.2549, 0.7465, 0.0852], ["Si", 0.4969, 0.0008, 0.0845], ["Si", 0.7483, 0.2542, 0.0838], ["Si", 0.4959, 0.5007, 0.083], ["Si", 0.749, 0.753, 0.0839], ["Si", 0.1197, 0.3805, 0.0468], ["Si", 0.3766, 0.1279, 0.0415], ["Si", 0.1245, 0.8736, 0.0482], ["Si", 0.372, 0.6244, 0.0382], ["Si", 0.6241, 0.3794, 0.0404], ["Si", 0.8683, 0.1254, 0.0412], ["Si", 0.6202, 0.8752, 0.042], ["Si", 0.8705, 0.6346, 0.0384], ["Si", 0.0257, 0.2285, 0.0055], ["Si", 0.2254, 0.0127, 0.0061], ["Si", 0.0211, 0.7518, 0.0], ["Si", 0.2081, 0.5261, 0.0013], ["Si", 0.5222, 0.2321, 0.9987], ["Si", 0.7237, 0.0182, 0.9993], ["Si", 0.5185, 0.7338, 0.997], ["Si", 0.7246, 0.5248, 0.9969], ["Ta", 0.0248, 0.6974, 0.8291], ["Ta", 0.3319, 0.1303, 0.6504], ["O", 0.0088, 0.5953, 0.7744], ["O", 0.4348, 0.943, 0.4568], ["O", 0.2111, 0.4093, 0.8055], ["O", 0.9296, 0.9039, 0.7126], ["O", 0.7204, 0.8091, 0.8896], ["O", 0.9754, 0.9126, 0.5476], ["O", 0.6196, 0.6283, 0.9824], ["O", 0.2674, 0.7717, 0.4688], ["Ta", 0.9133, 0.178, 0.8555], ["Ta", 0.3971, 0.2413, 0.9027], ["O", 0.7043, 0.8956, 0.6843], ["O", 0.0363, 0.8382, 0.7897], ["O", 0.8345, 0.0916, 0.8054], ["O", 0.6773, 0.5362, 0.8789], ["O", 0.2427, 0.2078, 0.9297], ["O", 0.4786, 0.8464, 0.875], ["O", 0.1356, 0.9834, 0.4621], ["Ta", 0.0456, 0.2462, 0.4998], ["O", 0.8064, 0.7292, 0.5384], ["B", 0.7474, 0.665, 0.5083], ["O", 0.9845, 0.816, 0.8706], ["O", 0.06, 0.2418, 0.8749], ["O", 0.3003, 0.9783, 0.7774], ["O", 0.6892, 0.2704, 0.798], ["Ta", 0.5857, 0.7106, 0.8721], ["O", 0.9479, 0.3184, 0.543], ["O", 0.8199, 0.65, 0.7149], ["O", 0.0089, 0.0102, 0.6286], ["Ta", 0.8538, 0.528, 0.9039], ["O", 0.7251, 0.714, 0.4698], ["O", 0.2993, 0.4878, 0.6848], ["O", 0.0858, 0.3843, 0.7267], ["O", 0.7726, 0.9485, 0.9582], ["O", 0.2486, 0.9232, 0.8743], ["Ta", 0.9365, 0.972, 0.7723], ["O", 0.961, 0.1166, 0.4744], ["O", 0.8421, 0.3848, 0.7315], ["O", 0.5408, 0.4871, 0.7237], ["Ta", 0.1342, 0.3442, 0.9205], ["O", 0.018, 0.4722, 0.9051], ["O", 0.6102, 0.1155, 0.4393], ["O", 0.7754, 0.0852, 0.6427], ["O", 0.0032, 0.3883, 0.4642], ["O", 0.9922, 0.5868, 0.5652], ["O", 0.2465, 0.8944, 0.543], ["O", 0.2468, 0.0135, 0.6215], ["Ta", 0.6366, 0.1639, 0.664], ["O", 0.9578, 0.2941, 0.7998], ["O", 0.5977, 0.7104, 0.8165], ["O", 0.6358, 0.3763, 0.5678], ["Ta", 0.9418, 0.531, 0.7271], ["O", 0.5328, 0.5045, 0.4665], ["O", 0.8885, 0.0419, 0.8903], ["O", 0.544, 0.292, 0.874], ["O", 0.1004, 0.7966, 0.5989], ["O", 0.7842, 0.461, 0.9556], ["Ta", 0.324, 0.5293, 0.8408], ["B", 0.6104, 0.3909, 0.6079], ["O", 0.1315, 0.1267, 0.545], ["O", 0.449, 0.0685, 0.9151], ["B", 0.2853, 0.068, 0.7468], ["O", 0.7043, 0.303, 0.4745], ["O", 0.6898, 0.5061, 0.7942], ["O", 0.8068, 0.316, 0.8696], ["Ta", 0.1417, 0.416, 0.6611], ["O", 0.8978, 0.5985, 0.8478], ["O", 0.3549, 0.2215, 0.5948], ["O", 0.6246, 0.1262, 0.987], ["O", 0.4488, 0.3316, 0.5194], ["O", 0.5265, 0.4749, 0.6243], ["O", 0.1767, 0.3585, 0.5363], ["O", 0.8641, 0.6774, 0.9279], ["O", 0.4671, 0.2878, 0.9554], ["O", 0.205, 0.232, 0.4685], ["Ta", 0.5419, 0.5808, 0.7764], ["Ta", 0.2824, 0.9392, 0.4882], ["O", 0.4676, 0.8021, 0.9548], ["Ta", 0.2278, 0.0299, 0.8292], ["Ta", 0.4569, 0.4352, 0.6774], ["Ta", 0.812, 0.2321, 0.7584], ["O", 0.4615, 0.2665, 0.6814], ["O", 0.2678, 0.9474, 0.9629], ["Ta", 0.6506, 0.3875, 0.8401], ["O", 0.1174, 0.6405, 0.9883], ["O", 0.9895, 0.8413, 0.9605], ["Ta", 0.1227, 0.967, 0.579], ["O", 0.9464, 0.1245, 0.739], ["O", 0.6907, 0.1683, 0.7199], ["O", 0.212, 0.2551, 0.664], ["O", 0.176, 0.6318, 0.8465], ["O", 0.3681, 0.3701, 0.4332], ["O", 0.8577, 0.8063, 0.6239], ["O", 0.0001, 0.3668, 0.6267], ["Ta", 0.8771, 0.9482, 0.6575], ["O", 0.0129, 0.2904, 0.9597], ["O", 0.317, 0.1565, 0.8489], ["O", 0.1966, 0.4724, 0.6092], ["Ta", 0.8717, 0.8666, 0.9155], ["Ta", 0.6104, 0.4079, 0.5084], ["O", 0.2988, 0.3893, 0.8822], ["Ta", 0.3794, 0.917, 0.9177], ["Ta", 0.7289, 0.793, 0.7281], ["O", 0.3182, 0.0595, 0.7069], ["Ta", 0.1183, 0.3038, 0.7762], ["O", 0.0585, 0.0641, 0.8173], ["O", 0.4853, 0.4459, 0.8186], ["O", 0.7851, 0.8779, 0.776], ["O", 0.7121, 0.5468, 0.5171], ["O", 0.3724, 0.6158, 0.7904], ["O", 0.123, 0.6006, 0.4415], ["Ta", 0.9442, 0.7612, 0.5745], ["O", 0.2248, 0.1718, 0.7627], ["O", 0.6649, 0.3146, 0.6375], ["O", 0.2247, 0.4476, 0.9589], ["O", 0.8906, 0.8843, 0.4481], ["Ta", 0.3166, 0.2354, 0.5387], ["O", 0.1178, 0.1129, 0.9984], ["O", 0.5053, 0.0691, 0.6456], ["O", 0.5789, 0.7219, 0.7379], ["Ta", 0.0518, 0.4294, 0.5745], ["O", 0.3601, 0.0879, 0.5145], ["O", 0.0376, 0.557, 0.68], ["O", 0.4293, 0.6115, 0.8779]]}, "structure_after_r2scan": {"lattice_angstrom": [[10.88, 0.0, 0.0], [0.0, 10.88, 0.0], [0.0, 0.0, 32.095]], "sites_fractional": [["Si", 0.0009, 0.0016, 0.4334], ["Si", 0.2698, 0.2723, 0.4214], ["Si", 0.0305, 0.496, 0.4235], ["Si", 0.2163, 0.7171, 0.4228], ["Si", 0.5216, 0.0146, 0.4197], ["Si", 0.7114, 0.2308, 0.4255], ["Si", 0.4774, 0.4765, 0.419], ["Si", 0.797, 0.7892, 0.4286], ["Si", 0.1313, 0.3715, 0.3767], ["Si", 0.3728, 0.1205, 0.3812], ["Si", 0.1133, 0.872, 0.3827], ["Si", 0.3743, 0.6293, 0.3823], ["Si", 0.6215, 0.3717, 0.379], ["Si", 0.8784, 0.13, 0.3875], ["Si", 0.6419, 0.875, 0.383], ["Si", 0.8805, 0.6223, 0.3876], ["Si", 0.9962, 0.2475, 0.3394], ["Si", 0.2449, 0.9936, 0.3401], ["Si", 0.9972, 0.7452, 0.3394], ["Si", 0.2551, 0.5034, 0.3375], ["Si", 0.4956, 0.2467, 0.3377], ["Si", 0.7572, 0.0063, 0.3401], ["Si", 0.5056, 0.7532, 0.3407], ["Si", 0.7526, 0.503, 0.341], ["Si", 0.125, 0.125, 0.2966], ["Si", 0.375, 0.375, 0.2966], ["Si", 0.125, 0.625, 0.2966], ["Si", 0.375, 0.875, 0.2966], ["Si", 0.625, 0.125, 0.2966], ["Si", 0.875, 0.375, 0.2966], ["Si", 0.625, 0.625, 0.2966], ["Si", 0.875, 0.875, 0.2966], ["Si", 0.0, 0.0, 0.2542], ["Si", 0.25, 0.25, 0.2542], ["Si", 0.0, 0.5, 0.2542], ["Si", 0.25, 0.75, 0.2542], ["Si", 0.5, 0.0, 0.2542], ["Si", 0.75, 0.25, 0.2542], ["Si", 0.5, 0.5, 0.2542], ["Si", 0.75, 0.75, 0.2542], ["Si", 0.125, 0.375, 0.2119], ["Si", 0.375, 0.125, 0.2119], ["Si", 0.125, 0.875, 0.2119], ["Si", 0.375, 0.625, 0.2119], ["Si", 0.625, 0.375, 0.2119], ["Si", 0.875, 0.125, 0.2119], ["Si", 0.625, 0.875, 0.2119], ["Si", 0.875, 0.625, 0.2119], ["Si", 0.0, 0.25, 0.1695], ["Si", 0.25, 0.0, 0.1695], ["Si", 0.0, 0.75, 0.1695], ["Si", 0.25, 0.5, 0.1695], ["Si", 0.5, 0.25, 0.1695], ["Si", 0.75, 0.0, 0.1695], ["Si", 0.5, 0.75, 0.1695], ["Si", 0.75, 0.5, 0.1695], ["Si", 0.125, 0.125, 0.1271], ["Si", 0.375, 0.375, 0.1271], ["Si", 0.125, 0.625, 0.1271], ["Si", 0.375, 0.875, 0.1271], ["Si", 0.625, 0.125, 0.1271], ["Si", 0.875, 0.375, 0.1271], ["Si", 0.625, 0.625, 0.1271], ["Si", 0.875, 0.875, 0.1271], ["Si", 0.9958, 0.0011, 0.0854], ["Si", 0.2526, 0.2522, 0.085], ["Si", 0.9913, 0.5059, 0.0846], ["Si", 0.2557, 0.7453, 0.0846], ["Si", 0.4977, 0.9993, 0.0842], ["Si", 0.7487, 0.2537, 0.0837], ["Si", 0.4964, 0.5009, 0.0822], ["Si", 0.7479, 0.7536, 0.0835], ["Si", 0.1199, 0.3782, 0.0461], ["Si", 0.3777, 0.1277, 0.0413], ["Si", 0.1251, 0.8719, 0.0472], ["Si", 0.3719, 0.6236, 0.036], ["Si", 0.6249, 0.3789, 0.0394], ["Si", 0.8696, 0.1239, 0.0414], ["Si", 0.6183, 0.874, 0.04], ["Si", 0.8734, 0.6362, 0.0387], ["Si", 0.0289, 0.2224, 0.0059], ["Si", 0.2296, 0.0103, 0.0063], ["Si", 0.0232, 0.7497, 0.9989], ["Si", 0.2068, 0.523, 0.0003], ["Si", 0.5225, 0.2302, 0.9983], ["Si", 0.7237, 0.0202, 0.9999], ["Si", 0.5208, 0.7301, 0.9936], ["Si", 0.7299, 0.5262, 0.998], ["Ta", 0.0324, 0.7065, 0.8299], ["Ta", 0.3506, 0.1347, 0.6445], ["O", 0.0239, 0.6249, 0.7728], ["O", 0.4489, 0.9435, 0.4569], ["O", 0.2179, 0.4015, 0.8064], ["O", 0.9839, 0.9163, 0.7121], ["O", 0.7148, 0.814, 0.8922], ["O", 0.9815, 0.9206, 0.5478], ["O", 0.6248, 0.6259, 0.9806], ["O", 0.2703, 0.7762, 0.466], ["Ta", 0.8916, 0.1931, 0.8545], ["Ta", 0.3962, 0.233, 0.9018], ["O", 0.7438, 0.8963, 0.6932], ["O", 0.0949, 0.8738, 0.7974], ["O", 0.8668, 0.0796, 0.8026], ["O", 0.6777, 0.5358, 0.8808], ["O", 0.238, 0.1991, 0.925], ["O", 0.4758, 0.8521, 0.8692], ["O", 0.148, 0.9941, 0.4577], ["Ta", 0.0475, 0.2559, 0.4971], ["O", 0.8195, 0.7304, 0.5385], ["B", 0.7633, 0.6718, 0.5064], ["O", 0.9799, 0.8271, 0.8687], ["O", 0.044, 0.2369, 0.8737], ["O", 0.3326, 0.9972, 0.7717], ["O", 0.7326, 0.2548, 0.8112], ["Ta", 0.5757, 0.7168, 0.8796], ["O", 0.9537, 0.3235, 0.5424], ["O", 0.8358, 0.6417, 0.7142], ["O", 0.0258, 0.0203, 0.6271], ["Ta", 0.8572, 0.5281, 0.9042], ["O", 0.7337, 0.7296, 0.4701], ["O", 0.3074, 0.4893, 0.6828], ["O", 0.0953, 0.382, 0.7285], ["O", 0.7768, 0.9534, 0.9584], ["O", 0.2471, 0.9174, 0.8728], ["Ta", 0.977, 0.9782, 0.7697], ["O", 0.9728, 0.1234, 0.4711], ["O", 0.8541, 0.3916, 0.7341], ["O", 0.5414, 0.5029, 0.7253], ["Ta", 0.1291, 0.3384, 0.9205], ["O", 0.0216, 0.4706, 0.9043], ["O", 0.6156, 0.1201, 0.438], ["O", 0.7936, 0.0909, 0.6485], ["O", 0.0038, 0.3955, 0.462], ["O", 0.0015, 0.5909, 0.5682], ["O", 0.2532, 0.9031, 0.5395], ["O", 0.2639, 0.0162, 0.6177], ["Ta", 0.6524, 0.1782, 0.6638], ["O", 0.9685, 0.2952, 0.7991], ["O", 0.6002, 0.6986, 0.8237], ["O", 0.6434, 0.3965, 0.5656], ["Ta", 0.9664, 0.5304, 0.7291], ["O", 0.5417, 0.5106, 0.4642], ["O", 0.871, 0.0527, 0.8872], ["O", 0.5441, 0.282, 0.8719], ["O", 0.113, 0.8027, 0.5962], ["O", 0.7954, 0.4663, 0.9567], ["Ta", 0.3243, 0.5258, 0.843], ["B", 0.6242, 0.4031, 0.6062], ["O", 0.1359, 0.1327, 0.5437], ["O", 0.4475, 0.0614, 0.9132], ["B", 0.319, 0.0854, 0.7402], ["O", 0.7155, 0.3064, 0.4722], ["O", 0.6876, 0.4897, 0.795], ["O", 0.8101, 0.3405, 0.8773], ["Ta", 0.1523, 0.4111, 0.6608], ["O", 0.9103, 0.6019, 0.8472], ["O", 0.3648, 0.2286, 0.5905], ["O", 0.6255, 0.1268, 0.9851], ["O", 0.4617, 0.3379, 0.5165], ["O", 0.5454, 0.4858, 0.6259], ["O", 0.1807, 0.3659, 0.5351], ["O", 0.8647, 0.683, 0.9254], ["O", 0.4639, 0.2806, 0.9539], ["O", 0.2124, 0.2458, 0.469], ["Ta", 0.5442, 0.5849, 0.7806], ["Ta", 0.2909, 0.9425, 0.484], ["O", 0.4808, 0.7841, 0.9459], ["Ta", 0.2443, 0.0138, 0.8226], ["Ta", 0.4682, 0.4467, 0.6776], ["Ta", 0.8284, 0.2367, 0.7592], ["O", 0.4788, 0.2784, 0.6784], ["O", 0.279, 0.9395, 0.9639], ["Ta", 0.654, 0.3898, 0.8444], ["O", 0.1171, 0.6373, 0.9853], ["O", 0.9915, 0.8401, 0.9589], ["Ta", 0.1334, 0.9771, 0.5751], ["O", 0.9528, 0.1365, 0.7346], ["O", 0.6954, 0.1892, 0.7215], ["O", 0.2263, 0.2524, 0.6615], ["O", 0.1767, 0.6312, 0.8485], ["O", 0.3733, 0.3754, 0.432], ["O", 0.8741, 0.819, 0.6258], ["O", 0.0086, 0.3676, 0.6275], ["Ta", 0.9041, 0.9584, 0.66], ["O", 0.012, 0.2851, 0.9595], ["O", 0.3215, 0.1438, 0.8455], ["O", 0.2061, 0.4675, 0.6091], ["Ta", 0.8697, 0.8713, 0.9155], ["Ta", 0.6247, 0.4163, 0.5049], ["O", 0.3014, 0.3836, 0.8815], ["Ta", 0.3746, 0.9112, 0.9152], ["Ta", 0.7567, 0.7825, 0.7339], ["O", 0.3493, 0.0612, 0.7004], ["Ta", 0.1371, 0.2872, 0.7765], ["O", 0.1071, 0.0999, 0.7985], ["O", 0.4876, 0.4498, 0.8225], ["O", 0.8487, 0.8513, 0.7784], ["O", 0.7347, 0.5495, 0.5108], ["O", 0.3734, 0.613, 0.7916], ["O", 0.1255, 0.6046, 0.4393], ["Ta", 0.9547, 0.7689, 0.5757], ["O", 0.27, 0.1985, 0.751], ["O", 0.6841, 0.3207, 0.6331], ["O", 0.2219, 0.4391, 0.9582], ["O", 0.8976, 0.8922, 0.4458], ["Ta", 0.3255, 0.2468, 0.5336], ["O", 0.1223, 0.1092, 0.9952], ["O", 0.5281, 0.0833, 0.641], ["O", 0.6012, 0.7285, 0.7459], ["Ta", 0.0576, 0.4319, 0.5747], ["O", 0.3629, 0.0985, 0.5102], ["O", 0.0537, 0.5574, 0.6809], ["O", 0.4219, 0.611, 0.8813]]}, "definitions": "The barrier for holes is the channel's valence edge less the insulator's, and that for electrons is the insulator's conduction edge less the channel's. By our own rule, the glass's valence edge passes over one filled level for every 20 anions, which in oxides usually puts it 0.2 to 0.7 eV under the highest, and with nitrogen can put it further. Its conduction edge passes over up to as many empty levels that are spread over fewer than ten atoms.", "run_times": ["r²SCAN and HSE06 on the channel's crystal in our DFT code (8 atoms): 26 s on 16 vCPUs (Intel Xeon).", "melt, quench and vibrations of the glass with PET-MAD, 6 runs (102 atoms): 1,317 to 2,329 s each on 4 vCPUs (AMD EPYC, Intel Xeon).", "r²SCAN relaxation of the glass in our DFT code, 6 runs (102 atoms): 221 to 754 s each on 16 vCPUs (AMD EPYC, Intel Xeon).", "levels of the glass in our DFT code, once with HSE06 and twice with dielectric-dependent PBE0, 6 runs (102 atoms): 272 to 365 s each on 16 vCPUs (AMD EPYC, Intel Xeon).", "melt and quench of the insulator on the channel with PET-MAD, 10 runs (213 atoms): 473 to 894 s each on 16 vCPUs (Intel Xeon).", "r²SCAN relaxation of the stack in our DFT code, 10 runs (213 atoms): 121 to 299 s each on 16 vCPUs (AMD EPYC, Intel Xeon)."]}